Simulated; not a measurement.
{"formula": "Na3In(PO4)2", "space_group": "C2/m", "property": "surface energy and band edges", "of": {"face": "(0 0 1)", "termination": "half a plane of Na, with O at 0.70 Å beneath it as cut"}, "method": {"name": "r²SCAN on a slab, with HSE06 for the band edges that are marked so", "program": "dft", "known_error": "In our tests on ten faces, ionisation energies were on average 0.4 eV off in HSE06 and 0.8 in r²SCAN, and up to 1.1 and 1.7 too low (MgO), and seven faces' affinities 0.3 and 0.4 eV off on average, and up to 0.9 and 1.2; the surface energy is untested."}, "notes": ["The cut leaves half of one plane on each side, and a face that ends in a whole plane can have very different values.", "The cut breaks 21.2 Na–O (2.26 to 2.48 Å) bonds per nm², for the two new faces together.", "The slab is bare and stoichiometric. A learned potential (PET-OMat) chose its cut and starting positions, from which r²SCAN relaxed it, with its middle held. A reconstruction may have been missed.", "The remaining notes are on the crystal's structure and ground state.", "The gap in r²SCAN is typically 20 to 30% too narrow, by our tests."], "structure": {"cell": {"a": 8.635, "b": 5.466, "c": 7.023, "beta": 90.14}, "sites": [["Na", "2a", 0, 0, 0], ["Na", "4i", 0.3104, 0, 0.7854], ["In", "2c", 0, 0, 0.5], ["P", "4i", 0.3469, 0, 0.2775], ["O", "4i", 0.2454, 0, 0.4571], ["O", "4i", 0.2493, 0, 0.099], ["O", "8j", 0.0452, 0.2701, 0.7213]], "relaxed_in": "r²SCAN", "starting_structure": "a calculated one from the Materials Project", "slab": {"atoms": 84, "thickness_A": 21.1, "surface_cell": {"a": 5.11, "b": 9.27, "gamma": 85.4}}}, "values": {"surface_energy_J_per_m2": 0.61, "ionisation_energy_eV": 5.77, "electron_affinity_eV": 1.53, "ionisation_energy_hse06_eV": 6.61, "electron_affinity_hse06_eV": 1.24, "gap_at_face_eV": 4.24, "tensile_surface_stress_averaged_over_directions_N_per_m": 0.3, "outer_atoms_move_out_from_slab_middle_A": {"Na": -0.26}}, "ground_state": {"method": "r²SCAN", "program": "dft", "energy_above_hull_meV_per_atom": 0, "magnetic_order": "none"}, "run_times": {"this_property": ["The learned potential PET-OMat, first guess at the structure, which DFT may not use (14 atoms): 8 s on 4 vCPUs (Intel Xeon).", "The learned potential PET-OMat, screening and relaxations of candidate slabs, 3 runs (at most 128 atoms): from 2.0 min (1 face) to 15 min (14 faces) on 16 vCPUs (Intel Xeon), summing to 21 min.", "r²SCAN relaxation in a fixed cell, 6 runs (cell with vacuum): from 26 s (42 atoms, 9 k-points, 7 steps) to 2.8 min (140 atoms, 4 k-points, 8 steps) on 16 vCPUs (Intel Xeon), summing to 5.7 min.", "r²SCAN single point, 10 runs: from 10 s (28 atoms, 48 k-points) to 72 s (140 atoms, 6 k-points, cell with vacuum) on 16 vCPUs (Intel Xeon), summing to 4.6 min.", "r²SCAN single point, 2 runs: 11 s (14 atoms, 72 k-points) and 41 s (42 atoms, 6 k-points, cell with vacuum) on 4 vCPUs (Intel Xeon).", "r²SCAN single point with band energies, 3 runs (cell with vacuum): from 50 s (70 atoms, 12 k-points, bands at 22 k-points) to 5.7 min (140 atoms, 6 k-points, bands at 17 k-points) on 16 vCPUs (Intel Xeon), summing to 7.5 min.", "r²SCAN single point with band energies, 2 runs (14 atoms, bands at 1 k-point): 7 s (36 k-points) and 7 s (48 k-points) on 4 vCPUs (Intel Xeon).", "HSE06 single point with band energies (14 atoms, 36 k-points, bands at 1 k-point): 12 s on 16 vCPUs (Intel Xeon).", "HSE06 single point, 3 runs (cell with vacuum): from 44 s (42 atoms, 6 k-points) to 3.5 min (84 atoms, 4 k-points) on 16 vCPUs (Intel Xeon), summing to 5.7 min.", "Together these used 12 vCPU-hours.", "These runs were for 3 cuts of its faces together."]}}